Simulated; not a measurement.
{"formula": "Zr2MoO6", "space_group": "P-1", "property": "surface energy and band edges", "of": {"face": "(0 1 -1)", "termination": "O, with O at 0.30 Å and Zr2MoO2 at 1.22 Å beneath it as cut"}, "method": {"name": "r²SCAN+U (U = 2.7 eV on Mo) on a slab", "program": "dft", "known_error": "Magnets with a gap are untested, and on ten faces of other crystals ionisation energies were on average 0.8 eV too low in r²SCAN and 0.4 eV off in HSE06, and up to 1.7 and 1.1 too low. No slab in those tests had a U."}, "notes": ["The slab was started in the crystal's magnetic order, and no other was tried at the face.", "The band edges are the crystal's own, and leave out the face's states in the gap.", "The moments are sizes, for each element's outermost atoms, however deep those lie. Each is within a sphere whose radius is about 0.4 of its atom's shortest bond, so a change in that bond at the face changes the value by that alone.", "The cut breaks 12.4 Zr–O (2.08 to 2.29 Å) bonds per nm², for the two new faces together.", "The slab is bare and stoichiometric. A learned potential (PET-OMat) chose its cut and starting positions, from which r²SCAN+U relaxed it, with its middle held. A reconstruction may have been missed.", "The remaining notes are on the crystal's structure and ground state.", "The gap in r²SCAN+U may be too narrow, but a U on Mo or W can also open a gap in a crystal that is really a metal.", "r²SCAN+U can choose the wrong magnetic order, or give one to a crystal that really has none."], "caution": "Some of these results are doubtful; see the notes after them.", "values": {"surface_energy_J_per_m2": 0.91, "ionisation_energy_eV": 6.28, "electron_affinity_eV": 4.78, "gap_at_face_eV": 0.74, "filled_surface_states_above_valence_top_eV": 0.76, "tensile_surface_stress_averaged_over_directions_N_per_m": 3.2, "outer_atoms_move_out_from_slab_middle_A": {"O": 0.13}, "moment_within_spheres_of_topmost_atoms_μB": {"Mo": 1.1}, "their_moment_within_spheres_in_the_crystal_μB": {"Mo": 1.15}}, "structure": {"cell": {"a": 3.333, "b": 4.072, "c": 7.944, "alpha": 75.59, "beta": 78.69, "gamma": 89.79}, "sites": [["Zr", "2i", 0.3229, 0.3294, 0.3435], ["Mo", "1a", 0, 0, 0], ["O", "2i", 0.1163, 0.7931, 0.791], ["O", "2i", 0.2657, 0.7552, 0.4648], ["O", "2i", 0.4239, 0.7324, 0.1171]], "relaxed_in": "r²SCAN+U (U = 2.7 eV on Mo)", "starting_structure": "a calculated one from the Alexandria database", "slab": {"atoms": 54, "thickness_A": 19.1, "surface_cell": {"a": 3.33, "b": 9.79, "gamma": 99.2}}}, "ground_state": {"method": "r²SCAN+U", "program": "dft", "energy_above_hull_meV_per_atom": 74, "magnetic_order": "ferromagnetic", "kind_of_order_is_decided_in_this_method": false}, "notes_on_the_results": {"notes": ["A calculation of the band edges in HSE06 failed, since the slab lost much of its gap in one of its runs.", "In the slab's middle, the orbitals that have a U started from the crystal's own filling. Near its faces they went on from a thinner slab's, which had started from that too. The free atoms were slightly shaken. Some or all of the outer Mo ions ended in another filling than the crystal's. The outer ions' other fillings weren't searched, and one may lie lower.", "The remaining notes are on the crystal's structure and ground state.", "The magnetic order is undecided, since the lowest states are too close to rank with confidence.", "The gap depends on the order: in r²SCAN+U and on the same k-points, another state, with opposed spins and no net moment, has a gap that is 0.15 eV wider.", "A U works against bonds between atoms of Mo or W, and favours moments in their place. In this crystal, atoms of Mo or W have moments, and their polyhedra share edges or faces. Not all such neighbours really bond. But if these do, their moments, their couplings and the gap may be false, and a form with shorter bonds may be more stable. An oxide may also seem much more stable than it is: of 36 with such moments, the U lowered the energy above the hull in 28, and by over 100 meV per atom in 11."]}, "run_times": {"this_property": ["The learned potential PET-OMat, first guess at the structure, which DFT may not use (9 atoms): 9 s on 4 vCPUs (AMD EPYC).", "The learned potential PET-OMat, screening and relaxations of candidate slabs, 3 runs (at most 96 atoms): from 60 s (1 face) to 4.2 min (13 faces) on 16 vCPUs (AMD EPYC), summing to 6.7 min.", "r²SCAN+U relaxation in a fixed cell, 12 runs (spin-polarised): from 18 s (9 atoms, 150 k-points, 6 steps) to 14 min (99 atoms, 12 k-points, cell with vacuum, 11 steps) on 16 vCPUs (AMD EPYC), summing to 30 min.", "r²SCAN+U single point, 2 runs (9 atoms, spin-polarised): 17 s (168 k-points) and 17 s (150 k-points) on 4 vCPUs (AMD EPYC).", "r²SCAN+U single point, 13 runs (spin-polarised): from 6 s (9 atoms, 294 k-points) to 3.7 min (99 atoms, 14 k-points, cell with vacuum) on 16 vCPUs (AMD EPYC), summing to 15 min.", "r²SCAN+U single point with band energies, 3 runs (spin-polarised, cell with vacuum): from 2.2 min (54 atoms, 27 k-points, bands at 29 k-points) to 7.0 min (99 atoms, 14 k-points, bands at 26 k-points) on 16 vCPUs (AMD EPYC), summing to 15 min.", "r²SCAN+U single point with band energies (9 atoms, 80 k-points, bands at 1 k-point, spin-polarised): 11 s on 4 vCPUs (AMD EPYC).", "HSE06 single point with band energies, 2 runs (9 atoms, 80 k-points, bands at 3 k-points, spin-polarised): 24 to 29 s each on 16 vCPUs (AMD EPYC).", "PBEsol+U single point, 2 runs (9 atoms, 32 k-points, spin-polarised): 6 s each on 4 vCPUs (AMD EPYC).", "PBEsol+U search for the lowest filling of the orbitals (9 atoms, 32 k-points, spin-polarised, light settings): 17 s on 4 vCPUs (AMD EPYC).", "HSE06 single point (36 atoms, 10 k-points, spin-polarised, cell with vacuum): 1.8 h on 16 vCPUs (AMD EPYC).", "HSE06 single point, unfinished, 2 runs (spin-polarised, cell with vacuum): 5.0 h (54 atoms, 9 k-points) and 5.3 h (63 atoms, 8 k-points) on 16 vCPUs (AMD EPYC).", "Together these used 211 vCPU-hours.", "These runs were for 3 cuts of its faces together."]}}